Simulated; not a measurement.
{"formula": "Ca5Ag2Al", "space_group": "I4/mcm", "property": "Bader charges", "method": {"name": "r²SCAN, with Bader's analysis of the density", "program": "our DFT code", "known_error": "In our tests on over 100 crystals, our DFT code's and VASP's mean charges of an element differed by 0.01 e in the median, and by about 0.3 e at most, in perchlorates, where our DFT code's match a calculation with all the electrons."}, "notes": ["A Bader charge is not an oxidation state: in a salt it's usually smaller, and in an alloy it also counts how the atoms share the space.", "Our own script averages the atoms' charges, and gives any maximum of the density on a bond between two like atoms of a non-metal or metalloid to those atoms.", "Electrons between the atoms, as in an electride, count as an atom's unless the density has a maximum there."], "values": {"mean_charges_e": {"Ca": 1.27, "Ag": -1.73, "Al": -2.89}, "mean_basin_volumes_Å3": {"Ca": 17.8, "Ag": 41.6, "Al": 66.7}}, "structure": {"cell": {"a": 8.044, "c": 14.765}, "sites": [["Ca", "4c", 0, 0, 0], ["Ca", "16l", 0.1711, 0.6711, 0.1449], ["Ag", "8h", 0.3771, 0.8771, 0], ["Al", "4a", 0, 0, 0.25]], "relaxed_in": "r²SCAN", "starting_structure": "a calculated one from the Alexandria database"}, "ground_state": {"method": "r²SCAN", "program": "our DFT code", "energy_above_hull_meV_per_atom": 0, "magnetic_order": "none"}, "run_times": {"this_property": ["Our DFT code, r²SCAN single point with Bader charges (16 atoms, 200 k-points): 35 s on 4 vCPUs (AMD EPYC)."]}}